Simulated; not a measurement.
{"molecule": "acnac", "what": "The cross section and rate for the ionisation of the neutral radical of the 4-methylamino-3-penten-2-onato ligand by electrons, with its polarisability, in the gas", "formula": "C6H10NO", "smiles": "C[N]C(C)=CC(C)=O", "about": "Each species is calculated as one molecule in vacuum, in its lowest form found. Molecules are chosen to fill series, and some have never been made.", "method": {"structure": "The lowest form found of the neutral, a doublet, from starts that the learned potential OrbMol-v2 proposed. It was relaxed in ωB97X-D3(BJ), in PySCF.", "cross_section": "The binary-encounter-Bethe (BEB) model of Kim and Rudd (Phys. Rev. A 50, 3954), a formula with no fitted constant, on the binding and kinetic energies of Hartree–Fock orbitals from PySCF 2.15.1. Those are in def2-TZVP. The level with the largest share (98%) of the orbital that ωB97X-D3(BJ)'s ion lacks is moved to ωB97M-V's vertical ionisation energy, as is any that lies above that, and the others keep Hartree–Fock's energies, which are often too deep. The rates depend strongly on those levels, so they're rougher than the peak. It's the total over all the ions that a collision gives, but leaves out excitation followed by autoionisation. Orbitals of like energies are listed together.", "on_G₀W₀'s_levels": "The same sum, on ωB97X-D3(BJ)'s orbitals in that basis, with their binding energies from PySCF's G₀W₀ (density-fitted, by analytic continuation), and with no level moved. Each estimates a band of the photoelectron spectrum, without spin–orbit coupling, though beyond about 20 eV a real band often breaks up into satellites. Levels that DFT puts deeper than 40 eV only keep DFT's energies, and are marked so. A level's make-up is Löwdin's, in the free atoms' orbitals. Each spin has levels of its own, which only roughly stand for the ion's multiplets.", "dipole_and_polarisability": "ωB97M-V without its VV10 term, in PySCF, with all electrons in x2c-TZVPPall and diffuse functions. The polarisability is the electronic part alone, from the dipole in small static fields."}, "checks_against_measurements": ["On 13 measured peak cross sections of main-group molecules (etchants, CO2 and halides of Si, Ga, Ge and Sn), BEB on Hartree–Fock's levels is off by a mean of 1.54 Å² (20.6%), and it misses the limits that were set beforehand (20% in values, 50% in their differences, and 85% of those with the right sign). Its mean signed error is -9.8%, and its largest is 3.71 Å². Its differences between related molecules are 38% off, and 10 of the 11 that are clearly not zero have the right sign. On those 13, BEB on G₀W₀'s levels is off by 22.7%, and misses the limits too. On 7 more (alcohols, oxides of nitrogen and C2H2), which are too few to judge, the two are off by 12.5% and 20.6%, or 16.1% and 19.5% with a rough value for SiMe4.", "The rates, and the cross sections away from the peak, aren't checked.", "On 240 measured photoelectron bands up to 20 eV, of 50 small closed-shell molecules with no metal (matched in order), G₀W₀ is off by a mean of 0.24 eV (1.6%) and at most 1.0 eV, which passes the limit of 3% that was set beforehand. On 58 measured first bands of closed shells, many with heavy atoms, G₀W₀ is off by a mean of 0.15 eV (1.3%) and at most 0.5 eV, which passes the limit of 3% that was set beforehand. Radicals' aren't checked.", "On 16 measured polarisabilities (of hydrides, halides, three metallocenes and OsO4), ωB97M-V is off by a mean of 0.31 Å³ (3.6%), which passes the limit of 6% that was set beforehand, as do its trends. It had no case like this one, so this counts as unchecked."], "vertical_ionisation_energy_eV": {"ωB97M-V": 8.64, "PBE0-D3(BJ)": 8.7, "r²SCAN-D4": 8.68, "B2GP-PLYP-D3(BJ)": 8.51, "CCSD(T)": 8.65}, "Hartree–Fock_orbitals_[binding_eV,kinetic_eV,electrons]": [[10.5, 40.0, 1, "moved to the ionisation energy"], [10.9, 47.9, 1], [11.0, 33.0, 1], [11.4, 58.3, 1], [11.5, 48.9, 1], [11.9, 56.8, 1], [12.9, 36.7, 2], [14.2, 36.1, 2], [14.7, 32.1, 2], [14.8, 39.2, 1], [15.0, 27.4, 2], [15.2, 31.7, 2], [15.8, 37.3, 2], [16.2, 26.2, 1], [16.6, 24.3, 1], [16.7, 37.5, 1], [16.7, 45.1, 2], [17.3, 29.2, 1], [17.7, 40.7, 2], [18.2, 34.2, 2], [19.3, 46.7, 2], [21.1, 45.7, 2], [24.5, 41.2, 1], [25.1, 40.3, 1], [26.0, 36.4, 2], [27.4, 38.4, 2], [28.2, 42.2, 1], [29.1, 42.4, 1], [33.1, 47.8, 1], [34.2, 51.2, 1], [37.3, 69.7, 1], [38.3, 73.7, 1], [306.4, 435.9, 12], [423.5, 602.0, 2], [559.4, 794.4, 2]], "BEB_cross_section_Å²": {"10 eV": 0.111, "12 eV": 0.416, "15 eV": 1.42, "20 eV": 4.58, "30 eV": 10.0, "50 eV": 15.0, "70 eV": 16.4, "100 eV": 16.3, "200 eV": 13.3, "500 eV": 7.97, "1000 eV": 4.87}, "its_peak": {"eV": 82, "Å²": 16.5}, "BEB_rate_coefficient_for_Maxwellian_electrons_m³_per_s": {"kT = 2 eV": {"value": 2.7e-16, "with_the_methods'_highest_and_lowest_ionisation_energies": [2.7e-16, 2.9e-16]}, "kT = 3 eV": {"value": 2.3e-15, "with_the_methods'_highest_and_lowest_ionisation_energies": [2.3e-15, 2.4e-15]}, "kT = 5 eV": {"value": 1.7e-14, "with_the_methods'_highest_and_lowest_ionisation_energies": [1.7e-14, 1.7e-14]}, "kT = 10 eV": {"value": 9.8e-14, "with_the_methods'_highest_and_lowest_ionisation_energies": [9.8e-14, 9.9e-14]}}, "on_G₀W₀'s_levels": {"G₀W₀_levels_[binding_eV,kinetic_eV,electrons,make-up]": [[8.9, 43.7, 1, "50% C 2p, 31% N 2p"], [9.7, 58.5, 1, "46% O 2p, 21% N 2p"], [9.9, 52.5, 1, "43% N 2p, 25% O 2p"], [9.9, 60.4, 1, "56% O 2p, 22% C 2p"], [10.1, 50.8, 1, "50% N 2p"], [10.8, 35.1, 1, "56% C 2p, 22% N 2p"], [11.8, 37.8, 1, "48% C 2p, 24% N 2p"], [12.7, 41.7, 1, "42% C 2p, 39% O 2p"], [13.2, 39.0, 3, "55% C 2p, 24% H 1s"], [13.8, 35.5, 2, "58% C 2p, 30% H 1s"], [14.2, 34.2, 2, "56% C 2p, 31% H 1s"], [14.3, 27.7, 2, "61% C 2p, 34% H 1s"], [14.7, 37.1, 2, "50% C 2p, 24% H 1s"], [15.0, 46.7, 2, "50% C 2p, 26% O 2p"], [15.3, 29.6, 2, "60% C 2p, 22% H 1s"], [15.7, 26.6, 2, "60% C 2p, 21% H 1s"], [15.9, 40.5, 2, "52% C 2p"], [16.6, 33.6, 2, "57% C 2p"], [17.2, 43.3, 2, "36% C 2p, 20% H 1s"], [18.8, 44.4, 2, "48% C 2p, 21% C 2s"], [22.0, 41.8, 2, "39% C 2s, 24% H 1s"], [22.9, 37.4, 2, "44% C 2s, 27% H 1s"], [24.0, 39.4, 2, "50% C 2s, 22% H 1s"], [24.8, 43.6, 2, "52% C 2s, 22% C 2p"], [28.6, 49.9, 2, "38% N 2s, 34% C 2s"], [31.8, 71.5, 2, "55% O 2s, 22% C 2s"], [280.5, 435.5, 12, "99% C 1s", "DFT's"], [392.3, 601.4, 2, "100% N 1s", "DFT's"], [522.6, 793.8, 2, "100% O 1s", "DFT's"]], "BEB_cross_section_Å²": {"10 eV": 0.104, "12 eV": 0.702, "15 eV": 2.13, "20 eV": 6.13, "30 eV": 12.3, "50 eV": 17.6, "70 eV": 18.9, "100 eV": 18.6, "200 eV": 15.0, "500 eV": 8.91, "1000 eV": 5.43}, "its_peak": {"eV": 78, "Å²": 19.0}, "BEB_rate_coefficient_for_Maxwellian_electrons_m³_per_s": {"kT = 2 eV": 4e-16, "kT = 3 eV": 3.3e-15, "kT = 5 eV": 2.2e-14, "kT = 10 eV": 1.2e-13}, "agreement": "Its first level, at 8.91 eV, is 3% above ωB97M-V's vertical ionisation energy. Its peak is 15% above that on Hartree–Fock's levels, and its rate at kT = 3 eV is 40% above theirs."}, "in_ωB97M-V": {"dipole_moment_D": 1.33, "mean_polarisability_Å³": 13.9}, "atoms_in_ωB97X-D3(BJ)_Å": "C 0.000 0.000 0.000; N 1.361 0.378 -0.315; C 1.977 -0.267 -1.274; C 1.334 -1.383 -2.063; C 3.314 0.183 -1.504; C 4.297 -0.298 -2.485; C 5.640 0.407 -2.459; O 4.077 -1.204 -3.282; H -0.373 0.626 0.822; H -0.070 -1.059 0.307; H -0.670 0.128 -0.869; H 2.015 -1.785 -2.819; H 0.420 -1.015 -2.557; H 1.028 -2.194 -1.383; H 3.627 0.998 -0.846; H 5.509 1.485 -2.648; H 6.106 0.304 -1.466; H 6.300 -0.024 -3.224", "run_times": ["ωB97X-D3(BJ) relaxations of a neutral species, with its vibrations, and its single points in four functionals and with spin–orbit coupling, and its ions at that structure, its Hartree–Fock orbitals and its dipole in small fields, in PySCF (18 atoms): 799 s on 8 vCPUs (AMD EPYC).", "ωB97X-D3(BJ) single points of a neutral and its cation, with the neutral's Hartree–Fock orbitals and G0W0 levels, in PySCF (18 atoms): 167 s on 8 vCPUs (AMD EPYC)."]}